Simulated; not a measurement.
{"formula": "La2RhPd2", "space_group": "Amm2", "property": "electric field gradients and quadrupole couplings", "method": {"name": "r²SCAN", "program": "our DFT code", "known_error": "In our tests on 74 crystals, 83 quadrupole couplings of various elements lay typically 10% from the measured ones, and within 25% four times in five, though small ones can be far off."}, "notes": ["The gradients are for atoms at rest. Vzz is the tensor's principal value of largest size. A coupling is the size of eQVzz/h, for the isotope's tabulated quadrupole moment Q (Stone, IAEA, INDC(NDS)-0833, 2021). A site's number counts its element's sites in the structure's order."], "caution": "Some of these results are doubtful; see the notes after them.", "values": {"sites": {"La1": {"Vzz_1e21_V_per_m2": 5.29, "asymmetry": 0.63, "Vzz_axis": "along c", "isotope": "139La", "quadrupole_coupling_size_MHz": 26.3, "highest_NQR_line_MHz": 5.41}, "La2": {"Vzz_1e21_V_per_m2": 9.17, "asymmetry": 0.53, "Vzz_axis": "along c", "isotope": "139La", "quadrupole_coupling_size_MHz": 45.7, "highest_NQR_line_MHz": 9.5}, "Rh": {"Vzz_1e21_V_per_m2": -11.2, "asymmetry": 0.58}, "Pd1": {"Vzz_1e21_V_per_m2": -10.5, "asymmetry": 0.11, "isotope": "105Pd", "quadrupole_coupling_size_MHz": 167, "highest_NQR_line_MHz": 50.0}, "Pd2": {"Vzz_1e21_V_per_m2": 13.9, "asymmetry": 0.53, "isotope": "105Pd", "quadrupole_coupling_size_MHz": 222, "highest_NQR_line_MHz": 63.4}}}, "structure": {"cell": {"a": 3.875, "b": 3.963, "c": 14.803}, "sites": [["La", "2a", 0, 0, 0], ["La", "2a", 0, 0, 0.2486], ["Rh", "2b", 0.5, 0, 0.4542], ["Pd", "2b", 0.5, 0, 0.6381], ["Pd", "2b", 0.5, 0, 0.8269]], "relaxed_in": "r²SCAN", "starting_structure": "a calculated one from the Alexandria database"}, "ground_state": {"method": "r²SCAN", "program": "our DFT code", "energy_above_hull_meV_per_atom": 69, "magnetic_order": "none"}, "notes_on_the_results": {"notes": ["The gradient at Pd1 and Pd2 is what is left of large parts that cancel. In our repeats of gradients over 0.3 × 10²¹ V/m² that passed our other checks, our DFT code's and VASP's sizes differed by over a quarter at 3 of 36 sites of Pd and 12 of 55 of Pt.", "At Rh, Pd1 and Pd2, a coarser mesh of k-points may change the gradient by up to a quarter, or by 0.04 × 10²¹ V/m² where it is small."]}, "run_times": {"this_property": ["Our DFT code, r²SCAN single point with electric field gradients (5 atoms, 3,528 k-points): 27 s on 16 vCPUs (AMD EPYC).", "Our DFT code, r²SCAN single point with electric field gradients (5 atoms, 1,728 k-points): 62 s on 4 vCPUs (AMD EPYC).", "Together these used 11 vCPU-minutes."]}}